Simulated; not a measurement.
{"formula": "Y3Co", "space_group": "Pnma", "property": "surface energy and work function", "of": {"face": "(1 0 0)", "termination": "2 Y, with Co at 0.44 Å beneath it as cut"}, "method": {"name": "r²SCAN on a slab", "program": "dft", "known_error": "In our r²SCAN tests on four faces of Fe and Ni, work functions were 0.25 to 1.0 eV too low, and Fe's mean surface energy matched measurement; other magnets' are untested."}, "notes": ["Those differ slightly, which adds to the error of any difference between the runs, and can by itself fail a check.", "The slab was started in the crystal's magnetic order, and no other was tried at the face.", "The surface stress is rough: in our test on one face of a metal, it went from 0.8 to 1.9 N/m with the mesh and the thickness.", "The moments are sizes, for each element's outermost atoms, however deep those lie. Each is within a sphere whose radius is about 0.4 of its atom's shortest bond, so a change in that bond at the face changes the value by that alone.", "The cut breaks 19.9 Y–Y (3.59 to 3.62 Å) and 9.9 Y–Co (2.66 to 2.89 Å) bonds per nm², for the two new faces together.", "The slab is bare and stoichiometric. A learned potential (PET-OMat) chose its cut and starting positions, from which r²SCAN relaxed it. A reconstruction may have been missed, and no other thickness was tried.", "The remaining notes are on the crystal's structure and ground state.", "r²SCAN puts the magnetic metals Cr, Fe and Co too low in energy beside many of their compounds, so one that has been made can seem unstable, most of all where that element is among its competing phases.", "r²SCAN can give a metal moments that are too large, or that the real one lacks, and can choose the wrong order."], "caution": "Some of these results are doubtful; see the notes after them.", "values": {"surface_energy_J_per_m2": 1.14, "work_function_eV": 2.91, "tensile_surface_stress_averaged_over_directions_N_per_m": 1.4, "outer_atoms_move_out_from_slab_middle_A": {"Y": -0.25}, "moment_within_spheres_of_topmost_atoms_μB": {"Co": 0.74}, "their_moment_within_spheres_in_the_crystal_μB": {"Co": 0.99}}, "structure": {"cell": {"a": 6.993, "b": 9.518, "c": 6.349}, "sites": [["Y", "4c", 0.0449, 0.25, 0.1394], ["Y", "8d", 0.1746, 0.0687, 0.6781], ["Co", "4c", 0.388, 0.25, 0.9569]], "relaxed_in": "r²SCAN", "starting_structure": "a calculated one from the Materials Project", "slab": {"atoms": 32, "thickness_A": 14.0, "surface_cell": {"a": 6.35, "b": 9.52, "gamma": 90.0}}}, "ground_state": {"method": "r²SCAN", "program": "dft", "energy_above_hull_meV_per_atom": 28, "magnetic_order": "antiferromagnetic"}, "notes_on_the_results": {"notes": ["Relaxing moves Co atoms by up to 1.9 Å, so the values are of a face that has rearranged, and may no longer end as it was cut.", "The final run, on a finer mesh than the relaxation's, leaves forces of up to 0.10 eV/Å, so the moves are rough.", "The remaining notes are on the crystal's structure and ground state.", "Another structure of this formula, one from the Materials Project in space group P2_12_12_1, lies 8 meV per atom below the crystal."]}, "run_times": {"this_property": ["The learned potential PET-OMat, first guess at the structure, which DFT may not use (16 atoms): 9 s on 4 vCPUs (AMD EPYC).", "The learned potential PET-OMat, screening and relaxations of candidate slabs, 3 runs (at most 96 atoms): from 43 s (1 face) to 7.2 min (14 faces) on 16 vCPUs, summing to 9.2 min.", "r²SCAN relaxation in a fixed cell, 3 runs (32 atoms, spin-polarised, cell with vacuum): from 9.2 min (24 k-points, 7 steps) to 16 min (36 k-points, 9 steps) on 16 vCPUs (AMD EPYC), summing to 37 min.", "r²SCAN single point, 5 runs (spin-polarised): from 3.5 min (16 atoms, 504 k-points) to 9.0 min (32 atoms, 54 k-points, cell with vacuum) on 16 vCPUs (AMD EPYC), summing to 28 min.", "r²SCAN single point (32 atoms, 48 k-points, spin-polarised, cell with vacuum): 24 min on 16 vCPUs (AMD EPYC).", "Together these used 26 vCPU-hours.", "These runs were for 3 cuts of its faces together."]}}